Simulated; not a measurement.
{"formula": "BaAg2GeSe3S", "space_group": "P1", "property": "band gap", "method": {"name": "HSE06, without phonons or spin–orbit coupling, but for the values that name the coupling", "program": "dft", "known_error": "In our tests on 80 compounds of Cu or Ag, HSE06 missed the measured gap by 0.35 eV on average, and was usually too narrow."}, "notes": ["Coordinates of k are in the reciprocal axes of the conventional cell."], "values": {"band_gap_eV": 1.13, "gap_type": "direct", "valence_top_at": "zone-boundary point k = (0.5, 0.5, −0.5)", "conduction_bottom_at": "zone-boundary point k = (0.5, 0.5, −0.5)", "least_direct_gap_eV": 1.13, "band_gap_with_spin_orbit_eV": 1.13}, "structure": {"cell": {"a": 6.412, "b": 6.456, "c": 6.472, "alpha": 112.32, "beta": 114.46, "gamma": 101.35}, "sites": [["Ag", "1a", 0, 0, 0], ["Ag", "1a", 0.3587, 0.3601, 0.9683], ["Ba", "1a", 0.1812, 0.6716, 0.4926], ["Ge", "1a", 0.6652, 0.178, 0.4909], ["Se", "1a", 0.0225, 0.5324, 0.8766], ["Se", "1a", 0.6435, 0.1465, 0.1062], ["Se", "1a", 0.7098, 0.8253, 0.4944], ["S", "1a", 0.3199, 0.1973, 0.4829]], "relaxed_in": "r²SCAN+rVV10", "starting_structure": "a calculated one from the Open Quantum Materials Database"}, "ground_state": {"method": "r²SCAN+rVV10", "program": "dft", "energy_above_hull_meV_per_atom": 3, "band_gap_eV": 0.57, "magnetic_order": "none"}, "notes_on_the_results": {"notes": ["Spin–orbit coupling doesn't change the gap in r²SCAN on this structure, and so is taken not to change HSE06's."]}, "run_times": {"this_property": ["HSE06 single point with band energies (8 atoms, 80 k-points, bands at 3 k-points): 41 s on 16 vCPUs (AMD EPYC).", "r²SCAN single point (8 atoms, 4×4×4 k-mesh): 15 s on 4 vCPUs (AMD EPYC).", "r²SCAN single point (8 atoms, 6×6×6 k-mesh): 13 s on 16 vCPUs (AMD EPYC).", "r²SCAN single point with band energies (8 atoms, 5×5×5 k-mesh, bands at 373 k-points): 25 s on 16 vCPUs (AMD EPYC).", "r²SCAN single point with band energies (8 atoms, 5×5×5 k-mesh, bands at 38 k-points): 31 s on 4 vCPUs (AMD EPYC).", "r²SCAN+SOC single point with band energies (8 atoms, 80 k-points, with a search for the band edges over many further k-points): 66 s on 16 vCPUs (AMD EPYC).", "Together these used 42 vCPU-minutes.", "Of these, the runs added for a study of the band edges with spin–orbit coupling (methods run: r²SCAN, r²SCAN+SOC) used 31 vCPU-minutes.", "A calculation may also rest on runs that weren't added for it."]}}